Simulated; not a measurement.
{"formula": "InVBr3", "space_group": "Pnma", "property": "electric field gradients and quadrupole couplings", "method": {"name": "r²SCAN+U+rVV10 (U = 1 eV on V)", "program": "dft", "known_error": "In our tests on 74 crystals, none a known magnet or with a U, 83 quadrupole couplings lay typically 10% from the measured ones, but small ones can be far off, and in four salts with nearly degenerate d orbitals Fe's Mössbauer splittings were mostly 1.6 to 3 times too large."}, "notes": ["The gradients are for atoms at rest. Vzz is the tensor's principal value of largest size. A coupling is the size of eQVzz/h, for the isotope's tabulated quadrupole moment Q (Stone, IAEA, INDC(NDS)-0833, 2021). A site's number counts its element's sites in the structure's order.", "Spin–orbit coupling is left out, which can move the gradients at and beside In. In our tests it moved some heavy elements' by next to nothing, and Bi's in Bi₂Se₃ by over half.", "The gradients are those of the magnetic state, whose order, uneven filling of the orbitals or slight distortion can give a site a gradient or an asymmetry that the structure's symmetry forbids. Where it makes a site's atoms differ, the largest is given. An NQR line leaves out the hyperfine field of that order, which would split it.", "The remaining notes are on the crystal's structure and ground state.", "In our tests on five chlorides and bromides, the gap in r²SCAN with a U was up to 1.5 eV too narrow.", "r²SCAN+U+rVV10 can choose the wrong magnetic order, or give one to a crystal that really has none."], "caution": "Some of these results are doubtful; see the notes after them.", "values": {"sites": {"In": {"Vzz_1e21_V_per_m2": -3.22, "asymmetry": 0.58, "isotope": "115In", "quadrupole_coupling_size_MHz": 60.1, "highest_NQR_line_MHz": 9.73}, "V": {"Vzz_1e21_V_per_m2": 0.6, "asymmetry": 0.86, "isotope": "51V", "quadrupole_coupling_size_MHz": 0.753, "highest_NQR_line_MHz": 0.149}, "Br1": {"Vzz_1e21_V_per_m2": -8.5, "asymmetry": 0.54, "Vzz_axis": "along b", "isotope": "79Br", "quadrupole_coupling_size_MHz": 63.5, "highest_NQR_line_MHz": 33.2}, "Br2": {"Vzz_1e21_V_per_m2": -10.8, "asymmetry": 0.54, "Vzz_axis": "at 84° to its shortest bond (to V)", "isotope": "79Br", "quadrupole_coupling_size_MHz": 80.7, "highest_NQR_line_MHz": 42.3}, "Br3": {"Vzz_1e21_V_per_m2": -3.84, "asymmetry": 0.05, "Vzz_axis": "at 47° to its shortest bond (to V)", "isotope": "79Br", "quadrupole_coupling_size_MHz": 28.7, "highest_NQR_line_MHz": 14.3}}}, "structure": {"cell": {"a": 9.201, "b": 3.915, "c": 15.305}, "sites": [["In", "4c", 0.0411, 0.25, 0.1734], ["V", "4c", 0.3445, 0.25, 0.9464], ["Br", "4c", 0.2221, 0.25, 0.792], ["Br", "4c", 0.327, 0.25, 0.5], ["Br", "4c", 0.4744, 0.25, 0.1027]], "relaxed_in": "r²SCAN+U+rVV10 (U = 1 eV on V)", "starting_structure": "a guess, made by putting other elements into another crystal's structure, and relaxing or resizing it with learned potentials"}, "ground_state": {"method": "r²SCAN+U+rVV10", "program": "dft", "energy_above_hull_meV_per_atom": 8, "magnetic_order": "antiferromagnetic"}, "notes_on_the_results": {"notes": ["By Löwdin's projections, Br1's p orbital along the axis of Vzz holds 1.83 electrons, and the two across it 1.78 each on average; Br2's p orbital along the axis of Vzz holds 1.86 electrons, and the two across it 1.79 each on average; Br3's p orbital along the axis of Vzz holds 1.84 electrons, and the two across it 1.81 each on average. These counts move charge from anions to cations, so they compare only between sites with like neighbours, and to about 0.03 electron. In our tests an imbalance of under 0.2 electron followed the gradient poorly.", "Where the asymmetry is near 1, Vzz's sign and axis say little."]}, "run_times": {"this_property": ["r²SCAN+U+rVV10 single point with electric field gradients (20 atoms, 72 k-points, spin-polarised): 48 s on 16 vCPUs (Intel Xeon).", "r²SCAN+U+rVV10 single point (20 atoms, 72 k-points, spin-polarised): 69 s on 16 vCPUs (Intel Xeon).", "Together these used 31 vCPU-minutes."]}}